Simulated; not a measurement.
{"formula": "ZnP2O6", "space_group": "C2/c", "property": "orbital make-up of the electronic states", "method": {"name": "r²SCAN, with Löwdin's projections of the states", "program": "our DFT code", "known_error": "In our tests on 61 crystals, our DFT code and VASP agreed within 0.05 eV on a centre and 1 point on a share nine times in ten, but another choice of orbitals often changes a share by 10 to 60% of itself, and typically moves a centre by 0.1 eV, or by 0.3 for an early metal's d and 0.7 for a metal's p."}, "notes": ["Our DFT code projects the states on free atoms' orbitals, made orthogonal by Löwdin's method, and our own script averages over energy, so counts and shares are approximate.", "A shell's centre is the mean energy of the middle 80% of its filled states, over all its element's atoms, and its marks are the means around their 10% and 90% points. Its count includes its share of the bonds, so a formally empty shell has one too.", "In our tests against measurement (in arXiv:1505.05245 and arXiv:2007.11150), r²SCAN put the d states of Zn and Cd 1.6 to 3.2 eV too high.", "Energies are from the valence-band top, and states are counted down to −12 eV, or −17 for Zn 3d. A shell may have gaps between its marks, so its centre is a mean and needn't be a level. Weight in a distant band can pull a mark far out, and the centre too.", "The shares of the highest filled and the lowest empty state are means over any states that are degenerate with them. Those within 0.3 eV can differ, since a flatter band nearby can outweigh that state.", "The remaining notes are on the crystal's structure and ground state.", "The gap in r²SCAN is typically 20 to 30% too narrow, by our tests."], "caution": "Some of these results are doubtful; see the notes after them.", "structure": {"cell": {"a": 9.752, "b": 8.875, "c": 4.982, "beta": 108.43}, "sites": [["Zn", "4e", 0, 0.1171, 0.25], ["P", "8f", 0.2132, 0.4102, 0.2412], ["O", "8f", 0.125, 0.0733, 0.6577], ["O", "8f", 0.148, 0.494, 0.4585], ["O", "8f", 0.1496, 0.2571, 0.1912]], "relaxed_in": "r²SCAN", "starting_structure": "a measured one from the Crystallography Open Database"}, "values": {"filled_shells": {"Zn 3d": {"electrons_per_atom": 10.0, "centre_eV": -3.25, "lower_mark_eV": -5.0, "upper_mark_eV": -1.2}, "P 3p": {"electrons_per_atom": 1.1, "centre_eV": -5.9, "lower_mark_eV": -10.2, "upper_mark_eV": -1.7}, "O 2p": {"electrons_per_atom": 5.1, "centre_eV": -3.1, "lower_mark_eV": -7.4, "upper_mark_eV": -0.5}}, "shares_within_0.3_eV_of_the_valence_band_top_percent": {"O 2p": 81, "Zn 3d": 16, "P 3p": 1, "the rest": 2}, "shares_within_0.3_eV_of_the_conduction_band_bottom_percent": {"O 2p": 5, "P 3p": 1, "the rest": 94}, "shares_of_the_highest_filled_state_percent": {"O 2p": 79, "Zn 3d": 17, "P 3p": 1, "the rest": 2}, "shares_of_the_lowest_empty_state_percent": {"O 2p": 3, "P 3p": 1, "the rest": 96}}, "ground_state": {"method": "r²SCAN", "program": "our DFT code", "energy_above_hull_meV_per_atom": 0, "magnetic_order": "none"}, "notes_on_the_results": {"notes": ["What a shell has below the lowest energy that is counted, as in the 2s bands of N, O and F, is left out, so its count can be short. That limit may run through a band here, so the marks and centres of P 3p may depend on it.", "The rest of the states lies in shells that aren't named, such as most elements' outer s, or in no orbital, as between the atoms. At the conduction-band bottom it is so large that the named shells are a poor description. Most metals' empty p shells aren't projected on, so their neighbours' counts and shares take in part of that weight."]}, "run_times": {"this_property": ["Our DFT code, r²SCAN single point with density of states (18 atoms, 96 k-points, 972-point k-mesh for the density of states): 20 s on 16 vCPUs (AMD EPYC)."]}}